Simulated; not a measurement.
{"formula": "Ca8Mg", "space_group": "I4/mmm", "property": "relaxed structure and formation energy", "method": {"name": "r²SCAN", "program": "dft", "known_error": "On alloys and other crystals with few anions or none in our tests, it missed measured formation enthalpies by 0.05 eV per atom and volumes by 1.5% on average. Its competing phases and elements may have used any of our builds. Put on one zero, their energies agreed within 0.13 meV per atom in nine of ten, but about one magnetic run in fifty ended in another state."}, "notes": ["A learned potential took the relaxation's first steps, and DFT finished it. No distortion of lower symmetry was looked for, except any that an order of spins or orbitals brings, so the crystal may be unstable against one.", "The hull is built from a list of measured and predicted phases of these elements, in the same method. Most of those were relaxed by a learned potential and then loosely by DFT, which in a few left the potential's cell as it was.", "The states at the Fermi level are averaged over about 0.1 eV.", "A label such as Ca1 counts that element's sites, in the structure's order.", "The formation energy is relative to fcc Ca and hcp Mg.", "Our list of phases has no other structure of this formula, so none was compared."], "values": {"formation_energy_eV_per_atom": 0.004, "energy_above_hull_meV_per_atom": 26, "cohesive_energy_eV_per_atom": 2.04, "band_gap_eV": 0.0, "states_at_fermi_level_per_eV_per_atom": 1.05, "unenhanced_sommerfeld_coefficient_mJ_per_K2_per_mol_of_atoms": 2.47, "density_g_per_cm3": 1.58, "volume_Å3_per_atom": 40.17, "magnetic_order": "none", "dimensions_of_bonding": 3, "is_polar": false, "nearest_neighbours_Å": {"Ca–Ca": 3.7, "Ca–Mg": 3.76}, "neighbours": {"Ca1": "10 Ca at 3.70 to 4.00 Å and 2 Mg at 3.76 Å [cuboctahedron]", "Ca2": "1 Mg at 3.80 Å and 11 Ca at 3.81 to 3.98 Å [cuboctahedron]", "Mg": "12 Ca (8 at 3.76 and 4 at 3.80 Å) [cuboctahedron]"}, "lowest_mixture_of_other_formulas": [{"formula": "Ca", "share_of_atoms": 0.833}, {"formula": "CaMg2", "space_group": "P6_3/mmc", "share_of_atoms": 0.167, "formation_energy_eV_per_atom": -0.131, "structure_is_from": "the Materials Project"}], "energy_above_that_mixture_meV_per_atom": 26}, "structure": {"cell": {"a": 11.581, "c": 5.392}, "sites": [["Ca", "8h", 0.3401, 0.3401, 0], ["Ca", "8i", 0.3281, 0, 0], ["Mg", "2a", 0, 0, 0]], "relaxed_in": "r²SCAN", "before_relaxation": {"source": "a calculated one from the Alexandria database", "space_group": "I4/mmm", "cell": {"a": 11.471, "c": 5.378}, "sites": [["Ca", "8h", 0.3396, 0.3396, 0], ["Ca", "8i", 0.3281, 0, 0], ["Mg", "2a", 0, 0, 0]]}}, "notes_on_the_results": {"notes": ["The relaxed crystal is itself among the listed phases, one from Alexandria.", "No moments survive from a start with parallel spins. The first, coarse run had moments, which died in the relaxation."]}, "run_times": {"relaxation_and_ground_state": ["The learned potential PET-MAD, first guess at the structure, which DFT may not use (9 atoms): 12 s on 4 vCPUs (AMD EPYC).", "r²SCAN single point, 3 runs (9 atoms): from 8 s (81 k-points, light settings) to 18 s (24 k-points, spin-polarised) on 4 vCPUs (AMD EPYC), summing to 39 s.", "r²SCAN relaxation, 3 runs (9 atoms): from 8 s (320 k-points, 2 steps) to 17 s (160 k-points, spin-polarised, 4 steps) on 16 vCPUs (AMD EPYC), summing to 41 s.", "r²SCAN single point with band energies (9 atoms, 160 k-points, bands at 82 k-points): 11 s on 16 vCPUs (AMD EPYC).", "Together these used 17 vCPU-minutes."]}}